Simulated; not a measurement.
{"formula": "Sr2V3O9", "space_group": "P2_1/c", "property": "refractive index and optical absorption", "method": {"name": "r²SCAN+U by independent particles, moved to HSE06's gap, without excitons, local fields, phonons or spin–orbit coupling", "program": "dft", "known_error": "We have no test on magnets, and in our tests on 54 other crystals with direct gaps over 1.2 eV, it missed the refractive index measured below the gap by 3% on average."}, "notes": ["In a magnet one shift for all transitions is crude, and those within an ion's own shell, which colour many such crystals, are missing.", "The onsets share the error of HSE06's gap. In our tests on seven magnetic oxides of Ti or V, HSE06's gap was 0.9 to 2.2 eV wider than the measured one.", "The remaining notes are on the crystal's structure and ground state.", "r²SCAN+U can choose the wrong magnetic order, or give one to a crystal that really has none.", "A U can give moments to a compound with one d electron that really has none, as it does the metal SrVO₃, and VO₂, whose ions really pair."], "values": {"refractive_index_at_long_wavelengths": 2.02, "electronic_permittivity": 4.09, "refractive_index_at_589_nm": 2.08, "refractive_index_at_589_nm_by_polarisation": {"at 10° from a": 2.06, "along b": 2.07, "nearly perpendicular to the ab plane": 2.1}, "birefringence_at_long_wavelengths": 0.036, "birefringence_at_589_nm": 0.041, "abbe_number": 26, "onset_of_direct_absorption_at_1_per_μm_eV": 4.08, "onset_above_band_gap_eV": 0.98, "onset_of_direct_absorption_at_10_per_μm_eV": 4.24, "direct_absorption_at_589_nm_per_μm": 0, "efficiency_of_an_ideal_solar_cell_0.5_μm_thick_by_direct_absorption_percent": 0.7}, "structure": {"cell": {"a": 6.96, "b": 16.252, "c": 7.291, "beta": 116.02}, "sites": [["Sr", "4e", 0.2479, 0.1254, 0.5004], ["Sr", "4e", 0.2497, 0.5483, 0.4968], ["V", "4e", 0.2492, 0.579, 0.9988], ["V", "4e", 0.25, 0.7445, 0.717], ["V", "4e", 0.2511, 0.1601, 0.0014], ["O", "4e", 0.0527, 0.2232, 0.8328], ["O", "4e", 0.0537, 0.5192, 0.8362], ["O", "4e", 0.1419, 0.0973, 0.1154], ["O", "4e", 0.1546, 0.6403, 0.1405], ["O", "4e", 0.2427, 0.7126, 0.4993], ["O", "4e", 0.3492, 0.6384, 0.8587], ["O", "4e", 0.3638, 0.0989, 0.8878], ["O", "4e", 0.4399, 0.518, 0.1626], ["O", "4e", 0.444, 0.2257, 0.1688]], "relaxed_in": "r²SCAN+U (U = 1 eV on V)", "starting_structure": "a calculated one from the Alexandria database"}, "ground_state": {"method": "r²SCAN+U", "program": "dft", "energy_above_hull_meV_per_atom": 0, "magnetic_order": "antiferromagnetic"}, "notes_on_the_results": {"notes": ["Every transition is moved up by 1.53 eV, which makes the least direct gap 3.10 eV, as in HSE06. That is also its band gap.", "The transition across r²SCAN+U's least direct gap is forbidden or nearly so: its Kane energy 2|p|²/m is under 0.01 eV. The first transition at that point whose mean Kane energy is 1 eV or more lies 2.50 eV higher.", "Direct absorption that is under 1 per μm, but can still matter in a thick piece, begins at the least direct gap of 3.10 eV.", "Some polarisation reaches 1 per μm at 3.76 eV, and at 4.35 eV all of them do, a spread of 0.59 eV. The first polarisation lies at 43° from a and the last at 12° from c, 85° apart. In between, the strongest absorption falls back to 1.1 per μm, at 3.84 eV.", "Up to 10 eV, the mean ε₂, smoothed, has peaks of 0.80 at 4.6 eV, 6.0 at 6.2 eV and 5.2 at 7.9 eV.", "Sunlight (AM1.5G) offers 1.3 mA/cm² above the band gap of 3.10 eV, of which a film 500 nm thick on a mirror, with no reflection at its front, absorbs 0.3. With only the radiative loss of a perfect absorber with that gap, a film's efficiency would be 0.7%."]}, "run_times": {"this_property": ["HSE06 single point with band energies (112 atoms, 4 k-points, bands at 1 k-point, spin-polarised): 5.9 min on 32 vCPUs (Intel Xeon).", "r²SCAN+U single point with independent-particle optics, 2 runs (112 atoms, 36 k-points, spin-polarised): 5.3 min (1 k-point for the optics, 354 empty bands) and 2.3 h (520 empty bands) on 32 vCPUs.", "Together these used 79 vCPU-hours."]}}